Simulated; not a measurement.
{"material": "amorphous SiO₂/largely crystalline HfO₂ with an oxide layer of Pa, at 3.6×10¹⁴ cations/cm²", "family": "thinner and thicker dipole layers between amorphous silica and largely crystalline hafnia", "design": {"dopant": "Pa", "codopant": null, "share": 50, "cations": 4}, "added_cations_1e14_per_cm2": {"Pa": 3.63}, "method": "Learned potentials made this structure. NEP89 quenched the two films, and PET-MAD relaxed them, and then, with every mass set to 25 u, melted the middle of the stack at 5000 K, held it at 3200 K for 4.5 ps, cooled it to 1400 K in 9 ps and then to 100 K, and relaxed it. r²SCAN at 500 eV (PAW, Γ point, dipole correction) then relaxed it for up to 12 steps, towards 0.12 eV/Å. Atoms tagged 0 stayed where the potentials put them, and those tagged 2 moved as one body. The undoped stacks' and crystalline oxides' values were calculated beforehand in the DFT code, with the same PAW files. A threshold shift is the vacuum step of a blank, which is the same stack with a layer of HfO₂, less this stack's. The blank's layer has as many cations as this one. What HSE06 adds to the blank is taken from a blank with eight. No cell was tested for whether bonds still join the silica to the hafnia.", "check_against_measurements": "At this dose the method failed its check. With La, Al and Y, mean shifts from the blank were 0.165 V off, where predicting no shift gives 0.166, though the three came out in the measured order. From the stack with no layer, which wasn't the check's zero, they were 0.05 V off. The measured values were interpolated or scaled from other doses, and the other elements and quantities are unchecked at this one. No measured shift was compared for Pa.", "limits": "There is no silicon channel, gate metal or fixed charge, and the layer was put at the interface by hand. The potentials have no explicit long-range electrostatics. PET-MAD's energies favour large dipoles more than r²SCAN's do, so it probably exaggerates differences between layers. The slab's free faces can set its gap. The melt's height is fixed by an assumed volume for each oxide, which the added thickness mostly repeats.", "note": "This is one small glass. Its step scatters from glass to glass by 0.6 to 1.2 V, depending on the layer, so only the mean of many is a prediction. A state's shares are as the DFT code divides it among the atoms, and another division would give other shares.", "zero_of_the_shifts": "The blank only adds HfO₂ to HfO₂, which should shift nothing, yet its vacuum step lies 0.21 ± 0.05 V from that of the stack with no layer, for an unknown cause. So the zero of these shifts is unsure by about that much, and those from the blank were mostly more negative than the measured ones.", "threshold_shift_of_all_cells_V": {"mean": -0.233, "standard_error": 0.067, "cells": 126, "mean_from_the_stack_with_no_layer": -0.027}, "r2SCAN": {"vacuum_step_hafnia_less_silica_eV": -1.434, "slab_gap_eV": 2.963, "highest_filled_state_shares": {"Si": 0.0, "O": 0.9, "Hf": 0.03, "Pa": 0.06}, "lowest_empty_state_shares": {"Si": 0.0, "O": 0.11, "Hf": 0.01, "Pa": 0.88}, "threshold_shift_V": -0.505, "largest_force_left_eV_per_angstrom": 0.042, "dopants": {"Pa": {"effective_coordination_number": 5.34, "oxygen_bond_angstrom": 2.166, "share_of_its_oxygens_on_Si": 0.26, "share_of_its_oxygens_on_Hf": 0.68}}, "Si_O_Si_bridges": 42, "oxygens_on_one_Si": 12, "O_O_bonds": 0}, "structure_from_the_learned_potentials": {"cell_angstrom": [10.5, 10.5, 28.0], "elements": "Si O O Si O O O O O O O O O O Si O O O O Si O Si O Si O O O Si O O Si O Si Si O O O O O Si O O Si Si Si Si Si O O O O O O Si Si O O O Si Si Si Si O O O O O O Si Si O O O O O Hf O O Hf Hf O O O Hf Hf O Hf O Hf O O Hf O O O O O O O O O O Hf Hf O Hf O Hf Hf Hf O O Hf O O O O O O O O Hf O O O O O O Hf O O Hf O Hf Hf O Hf O Hf Hf Hf O O O O O O O O O Pa O Pa O O Pa Pa O", "tags": "01100000110010110111111101010010011001101110101111100110110000110000011012222112121222122211122222122121112111112111221112112121122211112221212211111111111111", "positions_angstrom": [[5.218, 5.362, 7.894], [0.874, 5.861, 11.009], [7.904, 3.838, 9.152], [4.324, 3.213, 6.005], [1.137, 1.319, 5.821], [6.629, 0.207, 6.024], [0.399, 10.289, 7.975], [4.559, 6.758, 7.335], [1.802, 5.545, 8.631], [2.726, 2.027, 12.283], [2.836, 3.386, 5.363], [2.194, 7.564, 6.551], [1.064, 8.12, 9.631], [7.838, 1.337, 8.141], [1.453, 3.948, 8.934], [8.898, 6.22, 9.917], [4.456, 1.588, 6.134], [9.141, 8.904, 9.795], [3.227, 6.758, 10.432], [9.212, 1.391, 11.962], [5.22, 5.272, 9.488], [4.413, 9.814, 9.353], [3.59, 0.222, 10.414], [6.362, 1.906, 11.986], [0.028, 6.51, 5.403], [1.57, 4.273, 12.961], [10.154, 7.907, 7.556], [1.693, 6.636, 9.877], [5.563, 3.87, 5.129], [4.366, 4.037, 7.428], [8.327, 5.988, 15.355], [4.326, 9.26, 6.183], [7.028, 4.199, 5.831], [9.144, 4.876, 8.988], [9.89, 7.616, 12.127], [3.38, 8.829, 8.547], [7.637, 2.713, 6.039], [7.704, 1.116, 12.499], [3.913, 4.516, 11.821], [1.472, 2.885, 6.1], [5.467, 6.53, 11.682], [7.514, 7.972, 11.49], [5.939, 8.118, 11.538], [0.607, 7.782, 6.233], [2.511, 3.564, 11.853], [0.201, 0.11, 6.354], [8.91, 7.62, 10.81], [6.302, 3.405, 12.528], [10.032, 2.395, 12.915], [10.082, 0.003, 11.986], [5.346, 8.795, 12.846], [1.792, 2.91, 7.691], [9.182, 0.542, 6.042], [4.402, 5.716, 10.797], [7.817, 2.238, 9.486], [9.522, 5.233, 7.452], [6.471, 1.946, 10.339], [2.244, 3.47, 10.254], [10.381, 8.952, 8.788], [7.81, 1.194, 6.539], [5.103, 0.162, 6.575], [3.623, 8.076, 7.122], [10.403, 3.939, 9.376], [9.088, 1.824, 10.407], [5.194, 0.178, 8.183], [0.514, 9.245, 5.519], [6.644, 5.122, 7.126], [0.252, 3.848, 5.627], [9.777, 5.136, 5.865], [3.558, 0.657, 11.999], [2.79, 9.992, 12.865], [8.309, 4.967, 5.143], [0.356, 2.004, 18.994], [5.489, 8.566, 21.046], [5.49, 5.847, 20.862], [1.992, 7.102, 22.443], [1.991, 5.848, 20.862], [8.648, 5.132, 16.774], [8.882, 5.827, 18.713], [5.487, 1.846, 22.435], [7.238, 9.878, 19.184], [3.737, 0.553, 22.8], [3.741, 10.0, 19.18], [7.238, 9.684, 21.332], [0.239, 4.439, 21.349], [1.986, 3.322, 21.053], [3.743, 8.069, 13.786], [7.235, 2.994, 22.869], [8.986, 1.846, 22.438], [8.988, 3.325, 21.056], [4.256, 6.258, 14.153], [5.456, 5.595, 18.754], [7.232, 1.915, 18.792], [7.238, 8.248, 22.865], [1.982, 0.598, 20.848], [8.992, 5.853, 20.868], [8.985, 0.6, 20.849], [1.99, 8.568, 21.045], [8.824, 10.169, 17.147], [0.236, 2.993, 22.871], [5.487, 0.596, 20.848], [3.692, 4.646, 19.313], [3.738, 4.436, 21.342], [1.981, 0.97, 18.818], [0.233, 5.102, 19.106], [7.41, 8.601, 17.444], [3.74, 8.25, 22.864], [2.13, 5.797, 18.622], [5.385, 4.682, 13.779], [0.546, 6.022, 12.948], [6.934, 6.971, 18.446], [4.066, 6.982, 18.281], [5.489, 7.1, 22.444], [5.822, 1.56, 16.739], [7.994, 7.535, 15.759], [1.993, 10.262, 17.191], [7.235, 0.552, 22.804], [3.742, 5.805, 22.817], [9.221, 2.332, 17.123], [8.199, 2.741, 14.912], [4.45, 3.401, 14.86], [3.739, 9.685, 21.328], [7.302, 4.581, 19.206], [3.622, 1.963, 18.175], [7.24, 5.805, 22.822], [0.286, 8.186, 15.084], [8.99, 8.571, 21.054], [0.202, 9.95, 19.143], [9.098, 1.022, 18.76], [5.489, 3.321, 21.05], [0.247, 5.806, 22.825], [1.985, 1.846, 22.436], [9.588, 5.631, 14.35], [5.592, 0.632, 18.569], [3.474, 3.273, 16.573], [5.347, 4.293, 17.229], [0.24, 9.687, 21.33], [0.234, 0.552, 22.805], [8.992, 7.103, 22.45], [3.561, 8.749, 17.493], [7.238, 4.439, 21.347], [3.43, 8.716, 15.549], [3.736, 2.994, 22.865], [0.243, 8.249, 22.864], [5.079, 1.012, 12.408], [2.373, 4.827, 16.963], [1.878, 7.472, 13.157], [1.667, 2.512, 15.778], [5.537, 9.431, 17.308], [1.697, 7.654, 17.854], [10.252, 2.552, 15.078], [6.97, 5.242, 14.845], [7.192, 3.104, 16.795], [5.443, 8.849, 10.172], [0.021, 0.326, 14.889], [0.546, 9.403, 13.431], [0.196, 9.02, 17.082], [9.338, 7.68, 18.121]]}, "structure_after_r2SCAN": {"cell_angstrom": [10.5, 10.5, 28.0], "elements": "Si O O Si O O O O O O O O O O Si O O O O Si O Si O Si O O O Si O O Si O Si Si O O O O O Si O O Si Si Si Si Si O O O O O O Si Si O O O Si Si Si Si O O O O O O Si Si O O O O O Hf O O Hf Hf O O O Hf Hf O Hf O Hf O O Hf O O O O O O O O O O Hf Hf O Hf O Hf Hf Hf O O Hf O O O O O O O O Hf O O O O O O Hf O O Hf O Hf Hf O Hf O Hf Hf Hf O O O O O O O O O Pa O Pa O O Pa Pa O", "tags": "01100000110010110111111101010010011001101110101111100110110000110000011012222112121222122211122222122121112111112111221112112121122211112221212211111111111111", "positions_angstrom": [[5.218, 5.362, 7.894], [0.928, 5.852, 10.99], [7.933, 3.837, 9.164], [4.324, 3.213, 6.005], [1.137, 1.319, 5.821], [6.629, 0.207, 6.024], [0.399, 10.289, 7.975], [4.559, 6.758, 7.335], [1.821, 5.554, 8.602], [2.836, 2.04, 12.234], [2.836, 3.386, 5.363], [2.194, 7.564, 6.551], [1.082, 8.118, 9.613], [7.838, 1.337, 8.141], [1.485, 3.959, 8.926], [8.952, 6.216, 9.925], [4.456, 1.588, 6.134], [9.148, 8.9, 9.795], [3.265, 6.753, 10.404], [9.314, 1.375, 11.915], [5.259, 5.258, 9.482], [4.463, 9.778, 9.339], [3.705, 0.177, 10.449], [6.472, 1.911, 11.982], [0.028, 6.51, 5.403], [1.663, 4.276, 12.956], [10.154, 7.907, 7.556], [1.728, 6.637, 9.85], [5.563, 3.87, 5.129], [4.366, 4.037, 7.428], [8.455, 5.984, 15.285], [4.326, 9.26, 6.183], [7.028, 4.199, 5.831], [9.177, 4.868, 8.992], [10.002, 7.646, 12.104], [3.38, 8.829, 8.547], [7.637, 2.713, 6.039], [7.815, 1.133, 12.497], [3.998, 4.521, 11.81], [1.472, 2.885, 6.1], [5.52, 6.538, 11.652], [7.59, 7.926, 11.519], [6.018, 8.112, 11.475], [0.607, 7.782, 6.233], [2.599, 3.575, 11.829], [0.201, 0.11, 6.354], [8.98, 7.611, 10.814], [6.449, 3.433, 12.459], [10.204, 2.335, 12.855], [10.136, -0.043, 11.897], [5.422, 8.844, 12.748], [1.792, 2.91, 7.691], [9.182, 0.542, 6.042], [4.445, 5.725, 10.778], [7.856, 2.234, 9.479], [9.522, 5.233, 7.452], [6.526, 1.902, 10.339], [2.312, 3.507, 10.234], [10.381, 8.952, 8.788], [7.81, 1.194, 6.539], [5.103, 0.162, 6.575], [3.623, 8.076, 7.122], [10.441, 3.939, 9.378], [9.147, 1.826, 10.373], [5.194, 0.178, 8.183], [0.514, 9.245, 5.519], [6.644, 5.122, 7.126], [0.252, 3.848, 5.627], [9.777, 5.136, 5.865], [3.685, 0.673, 12.009], [2.886, 10.033, 12.88], [8.309, 4.967, 5.143], [0.592, 2.031, 18.913], [5.748, 8.61, 20.945], [5.749, 5.891, 20.761], [2.252, 7.146, 22.342], [2.25, 5.892, 20.761], [8.844, 5.159, 16.7], [9.131, 5.877, 18.624], [5.746, 1.89, 22.334], [7.501, 9.919, 19.089], [3.996, 0.597, 22.699], [3.998, 10.041, 19.092], [7.497, 9.728, 21.231], [0.498, 4.483, 21.248], [2.246, 3.366, 20.952], [3.884, 8.06, 13.735], [7.495, 3.038, 22.768], [9.245, 1.89, 22.336], [9.248, 3.369, 20.955], [4.424, 6.275, 14.126], [5.708, 5.637, 18.66], [7.487, 1.94, 18.673], [7.497, 8.292, 22.764], [2.242, 0.642, 20.747], [9.252, 5.897, 20.767], [9.245, 0.644, 20.748], [2.25, 8.612, 20.944], [9.095, 10.153, 17.058], [0.496, 3.037, 22.77], [5.746, 0.64, 20.746], [3.954, 4.683, 19.214], [3.998, 4.48, 21.241], [2.213, 0.997, 18.728], [0.489, 5.154, 18.998], [7.643, 8.633, 17.365], [4.0, 8.294, 22.763], [2.392, 5.841, 18.527], [5.528, 4.693, 13.71], [0.674, 6.049, 12.926], [7.206, 7.026, 18.421], [4.319, 7.021, 18.209], [5.749, 7.144, 22.343], [6.011, 1.643, 16.673], [8.093, 7.521, 15.677], [2.237, 10.265, 17.118], [7.495, 0.596, 22.703], [4.001, 5.849, 22.716], [9.476, 2.332, 17.021], [8.457, 2.805, 14.874], [4.603, 3.402, 14.763], [3.999, 9.729, 21.227], [7.555, 4.602, 19.079], [3.859, 2.001, 18.141], [7.499, 5.849, 22.721], [0.41, 8.209, 14.961], [9.249, 8.615, 20.953], [0.447, 9.98, 19.032], [9.355, 1.02, 18.662], [5.748, 3.365, 20.949], [0.506, 5.85, 22.724], [2.245, 1.89, 22.335], [9.706, 5.648, 14.279], [5.82, 0.673, 18.472], [3.709, 3.291, 16.514], [5.599, 4.334, 17.129], [0.5, 9.731, 21.229], [0.493, 0.596, 22.704], [9.251, 7.147, 22.349], [3.813, 8.782, 17.425], [7.498, 4.483, 21.246], [3.641, 8.729, 15.489], [3.996, 3.038, 22.764], [0.503, 8.293, 22.763], [5.187, 1.047, 12.454], [2.643, 4.883, 16.871], [2.026, 7.49, 13.084], [1.888, 2.519, 15.794], [5.781, 9.47, 17.228], [1.95, 7.69, 17.744], [10.49, 2.548, 15.007], [7.113, 5.195, 14.812], [7.433, 3.142, 16.755], [5.536, 8.79, 10.08], [0.291, 0.33, 14.802], [0.7, 9.426, 13.313], [0.461, 9.032, 16.965], [9.605, 7.7, 17.962]]}, "run_times": ["melt and quench of 2 cells with the learned potential PET-MAD, 64 runs (158 atoms): 2,570 to 5,644 s each on 4 vCPUs (AMD EPYC, Intel Xeon).", "r²SCAN relaxation, 128 runs (158 atoms): 248 to 4,506 s each on 16 vCPUs (AMD EPYC, Intel Xeon).", "HSE06 single point, 4 runs (158 atoms): 393 to 903 s each on 16 vCPUs (AMD EPYC, Intel Xeon)."]}